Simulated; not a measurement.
{"formula": "Ca4ZnTa3N8", "space_group": "R-3m", "property": "plasma frequency and Fermi velocity", "method": {"name": "r²SCAN", "program": "The DFT code and BoltzTraP2 26.3.1", "known_error": "In our tests on 28 metals, its plasma frequencies missed the measured ones by 13% in the median and were mostly too high, most of all in the magnets Fe and FeSn, at 1.7 and 2.6 times the measured."}, "notes": ["BoltzTraP2 interpolated the bands from 146 irreducible k-points. The sums over the Fermi surface are at 300 K, without spin–orbit coupling. The plasma frequency is Drude's, unscreened. All electrons are taken to have one mean free path λ, which isn't calculated. Correlations that make electrons heavier are left out."], "values": {"plasma_frequency_eV": 3.32, "rms_fermi_velocity_1e5_m_per_s": 6.11, "resistivity_times_mean_free_path_1e-16_ohm_m2": 27.3, "lowest_plasma_frequency_eV": 3.06, "highest_plasma_frequency_eV": 3.44, "resistivity_times_mean_free_path_along_best_axis_1e-16_ohm_m2": 25.9, "resistivity_times_mean_free_path_along_worst_axis_1e-16_ohm_m2": 30.8}, "structure": {"cell": {"a": 6.383, "c": 16.469}, "sites": [["Ca", "3a", 0, 0, 0], ["Ca", "9e", 0.5, 0, 0], ["Zn", "3b", 0, 0, 0.5], ["Ta", "9d", 0.5, 0, 0.5], ["N", "6c", 0, 0, 0.2376], ["N", "18h", 0.1579, 0.8421, 0.097]], "relaxed_in": "r²SCAN", "starting_structure": "a calculated one from the Alexandria database"}, "ground_state": {"method": "r²SCAN", "program": "dft", "energy_above_hull_meV_per_atom": 72, "magnetic_order": "none"}, "notes_on_the_results": {"notes": ["The plasma frequency is 3.44 eV in the ab plane and 3.06 along c, with a root mean square of 3.32. On their own k-mesh, these sums have 0.14 states per eV and atom at the Fermi level.", "The resistivity times λ is 25.9 × 10⁻¹⁶ Ω m² in the ab plane and 30.8 along c, with a harmonic mean of 27.3."]}, "run_times": {"this_property": ["r²SCAN single point with band energies, 3 runs (16 atoms, 6×6×6 k-mesh): from 5 s (bands at 49 k-points) to 16 s (bands at 320 k-points) on 16 vCPUs (AMD EPYC), summing to 31 s.", "BoltzTraP2, band interpolation and Boltzmann transport, 2 runs (16 atoms, 3 bands): 3 s (49 irreducible k-points) and 3 s (146 irreducible k-points) on 4 vCPUs (AMD EPYC).", "Together these used 8.7 vCPU-minutes."]}}